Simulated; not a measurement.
{"formula": "Ca3Ir4Si4", "space_group": "I-43m", "property": "phonon-limited electrical resistivity", "method": {"name": "An attempt at harmonic phonons and their coupling to the electrons by linear response in r²SCAN, without spin–orbit coupling, and then at the Boltzmann equation, whose result our own script scales to the converged plasma energy", "program": "dft"}, "notes": ["The DFT code relaxed the crystal again in r²SCAN, where its volume is the same. Linear response gave its harmonic phonons and their coupling to the electrons, on a mesh that stands for a supercell 13 Å wide. The electrons' smearing of 0.4 eV, with which the phonons were calculated, can hide a weak charge-density wave. For the sums over the Fermi surface, the phonons and their coupling were interpolated onto a much denser mesh."], "caution": "Some of these results are doubtful; see the notes after them.", "values": {"resistivity_300K_microohm_cm": null}, "structure": {"cell": {"a": 7.421}, "sites": [["Ca", "6b", 0, 0.5, 0.5], ["Ir", "8c", 0.139, 0.139, 0.139], ["Si", "8c", 0.3167, 0.3167, 0.3167]], "relaxed_in": "r²SCAN", "starting_structure": "a measured one from the Crystallography Open Database"}, "ground_state": {"method": "r²SCAN", "program": "dft", "energy_above_hull_meV_per_atom": 0, "magnetic_order": "none"}, "notes_on_the_results": {"notes": ["No value is given. Its Fermi surface has features that are too fine for the mesh. There were 3 runs, in which the phonons' mesh, the k-points and the Fermi surface's mesh stood for supercells of the following widths. At 13, 39 and 90 Å, the Fermi surface wasn't well resolved, and λ was 0.68. At 13, 39 and 129 Å, the Fermi surface wasn't well resolved, and λ was 0.70. At 13, 39 and 167 Å, the Fermi surface wasn't well resolved, and λ was 0.71. No larger mesh was tried, by our limits on a calculation's memory and time.", "The run's numbers follow all the same. They may be far off.", "By the Boltzmann equation, phonons give a perfect crystal 108 μΩ cm at 300 K.", "Carriers, in r²SCAN: a plasma energy of 2.14 eV, 0.69 states per eV per atom at the Fermi level, and a root mean square speed of 0.22 × 10⁶ m/s. The density of states is averaged over much less than 0.1 eV, and a mean over that range differs from it.", "Scattering: λ = 0.71, and λ_tr = 0.79 with each collision counted by how much it turns the current. Half of λ_tr comes from phonons under 17.5 meV. The lifetime, by Drude's formula, is 9.87 fs.", "In μΩ cm, the resistivity is 1207 λ_tr over the square of the plasma energy in eV, times 0.93 for how fully 300 K excites the phonons, and times 0.56 for the rest: the current favours the states that scatter least, and the bands change within kT of the Fermi level. With only the temperature and the phonons' excitation changed, as in Ziman's formula, it rises by 0.381% per K at 300 K, and falls to 15 μΩ cm at 77 K, where that formula errs high. Half of the resistivity at 77 K comes from phonons under 12.4 meV.", "The mean free path, weighted by the current, is 5.40 nm. A square wire 8 nm wide along an edge of the cubic cell would have 154 μΩ cm, if its walls scatter every electron diffusely. Wires in other directions may differ: in our two tests on cubic metals, they gave up to 7% more in NiAl, and about twice as much in ReO₃.", "By Drude's formula, the resistivity is scaled from the plasma energy on the Fermi surface's mesh to the converged one. The mean free path isn't scaled, and its change with the mesh isn't given. With an eighth of the points on the mesh for the Fermi surface, the resistivity comes out 8% higher, and the wire's differs by 2%. That is usually mostly the coarser mesh's own error, and no error bar. The density of states on the mesh for the Fermi surface is 15% above the converged one, so λ is probably about as much too high. The figure that is given for the states at the Fermi level is the converged one, and not the mesh's. These numbers are from the run at 13, 39 and 167 Å.", "The Fermi level lies on a narrow peak, where the density of states is 69% above its mean over about 0.2 eV either way. The smeared phonons don't feel that peak, and scattering would wash it out, so λ may be too high. Spin–orbit coupling is left out, which may matter with Ir."], "on_the_method": {"known_error": "In our tests it gave 0.35 to 1.6 times the measured resistivities of 37 compounds, and typically 0.85 times. Those runs had passed the checks that this one failed."}}, "run_times": {"this_property": ["r²SCAN single point, 2 runs (11 atoms): 10 s (4×4×4 k-mesh) and 15 s (8×8×8 k-mesh) on 4 vCPUs (AMD EPYC).", "r²SCAN relaxation (11 atoms, 6×6×6 k-mesh, 3 steps): 16 s on 4 vCPUs (AMD EPYC).", "r²SCAN DFPT electron–phonon coupling with its ground state, Boltzmann resistivity and Eliashberg equations (11 atoms, 6×6×6 k-mesh, 2×2×2 q-mesh, 14×14×14 fine k- and q-mesh): 40 min on 16 vCPUs (AMD EPYC).", "r²SCAN DFPT electron–phonon coupling with its ground state, Boltzmann resistivity and Eliashberg equations, 2 runs (11 atoms, 6×6×6 k-mesh, 2×2×2 q-mesh): 11 min (26×26×26 fine k- and q-mesh) and 12 min (20×20×20 fine k- and q-mesh) on 60 vCPUs (AMD EPYC).", "Together these used 34 vCPU-hours."]}}